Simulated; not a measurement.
{"formula": "Ti5B2Sb", "space_group": "I4/mcm", "property": "Bader charges", "method": {"name": "r²SCAN, with Bader's analysis of the density", "program": "our DFT code", "known_error": "In our tests on over 100 crystals, our DFT code's and VASP's mean charges of an element differed by 0.01 e in the median, and by about 0.3 e at most, in perchlorates, where our DFT code's match a calculation with all the electrons."}, "notes": ["Sites are numbered by element in the order of the structure's list, and are given only where an element's atoms differ by 0.05 e or more.", "A Bader charge is not an oxidation state: in a salt it's usually smaller, and in an alloy it also counts how the atoms share the space.", "Our own script averages the atoms' charges, and gives any maximum of the density on a bond between two like atoms of a non-metal or metalloid to those atoms.", "Electrons between the atoms, as in an electride, count as an atom's unless the density has a maximum there.", "The values leave out spin–orbit coupling.", "The remaining notes are on the crystal's structure and ground state.", "r²SCAN can give a metal moments that are too large, or that the real one lacks, and can choose the wrong order."], "values": {"mean_charges_e": {"Ti": 1.15, "B": -1.86, "Sb": -2.04}, "charges_of_unlike_sites_e": {"Ti1": 1.01, "Ti2": 1.19}, "mean_basin_volumes_Å3": {"Ti": 11.4, "B": 14.5, "Sb": 30.6}}, "structure": {"cell": {"a": 6.197, "c": 12.165}, "sites": [["Ti", "4c", 0, 0, 0], ["Ti", "16l", 0.1717, 0.6717, 0.1241], ["B", "8h", 0.3889, 0.8889, 0], ["Sb", "4a", 0, 0, 0.25]], "relaxed_in": "r²SCAN", "starting_structure": "a calculated one from the Alexandria database"}, "ground_state": {"method": "r²SCAN", "program": "our DFT code", "energy_above_hull_meV_per_atom": 72, "magnetic_order": "ferromagnetic"}, "run_times": {"this_property": ["Our DFT code, r²SCAN single point with Bader charges (16 atoms, 8×8×8 k-mesh, spin-polarised): 88 s on 16 vCPUs (Intel Xeon)."]}}